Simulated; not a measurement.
{"formula": "MnCo2Al3", "space_group": "P4/mmm", "property": "orbital make-up of the electronic states", "method": {"name": "r²SCAN, with Löwdin's projections of the states", "program": "our DFT code", "known_error": "In our tests on 61 crystals, our DFT code and VASP agreed within 0.05 eV on a centre and 1 point on a share nine times in ten, but another choice of orbitals often changes a share by 10 to 60% of itself, and typically moves a centre by 0.1 eV, or by 0.3 for an early metal's d and 0.7 for a metal's p."}, "notes": ["Our DFT code projects the states on free atoms' orbitals, made orthogonal by Löwdin's method, and our own script averages over energy, so counts and shares are approximate.", "A shell's centre is the mean energy of the middle 80% of its filled states, over all its element's atoms, and its marks are the means around their 10% and 90% points. Its count includes its share of the bonds, so a formally empty shell has one too.", "Energies are from the Fermi level, and states are counted down to −12 eV, or −17 for Al 3p. A shell may have gaps between its marks, so its centre is a mean and needn't be a level. Weight in a distant band can pull a mark far out, and the centre too.", "Densities of states are of both spins, and are converged to about 5%, except beside narrow peaks and in dips. Those at the Fermi level are averaged over about 0.1 eV, so beside a steep edge they take in its tail.", "The rest of the states lies in shells that aren't named, such as most elements' outer s, or in no orbital, as between the atoms. Most metals' empty p shells aren't projected on, so their neighbours' counts and shares take in part of that weight.", "The remaining notes are on the crystal's structure and ground state.", "r²SCAN puts the magnetic metals Cr, Fe and Co too low in energy beside many of their compounds, so one that has been made can seem unstable, most of all where that element is among its competing phases.", "r²SCAN can give a metal moments that are too large, or that the real one lacks, and can choose the wrong order."], "values": {"filled_shells": {"Mn 3d": {"electrons_per_atom": 5.9, "centre_eV": -2.4, "lower_mark_eV": -4.4, "upper_mark_eV": -0.8}, "Co 3d": {"electrons_per_atom": 8.1, "centre_eV": -1.98, "lower_mark_eV": -4.0, "upper_mark_eV": -0.9}, "Al 3p": {"electrons_per_atom": 2.4, "centre_eV": -4.22, "lower_mark_eV": -8.1, "upper_mark_eV": -1.4}}, "states_at_the_fermi_level_per_eV_per_atom": 0.3, "mean_states_per_eV_per_atom_in_ranges_from_the_fermi_level": {"−1.5 to 0 eV": 0.93, "−0.3 to 0 eV": 0.31, "0 to 0.3 eV": 0.35, "0 to 1.5 eV": 0.51}, "shares_at_the_fermi_level_percent": {"Mn 3d": 38, "Co 3d": 35, "Al 3p": 19, "the rest": 9}, "states_at_the_fermi_level_per_eV_per_atom_of_its_element": {"Mn 3d": 0.67, "Co 3d": 0.31, "Al 3p": 0.11}}, "structure": {"cell": {"a": 2.865, "c": 8.795}, "sites": [["Mn", "1a", 0, 0, 0], ["Co", "2g", 0, 0, 0.3399], ["Al", "1d", 0.5, 0.5, 0.5], ["Al", "2h", 0.5, 0.5, 0.1857]], "relaxed_in": "r²SCAN", "starting_structure": "a calculated one from the Alexandria database"}, "ground_state": {"method": "r²SCAN", "program": "our DFT code", "energy_above_hull_meV_per_atom": 15, "magnetic_order": "antiferromagnetic"}, "notes_on_the_results": {"notes": ["Within 1.5 eV of the Fermi level the density of states, per eV and atom and averaged over about 0.1 eV, is highest (1.79) at the lower end of that range. Within 1.5 eV of the Fermi level it is lowest (0.30) at −0.10 eV."]}, "run_times": {"this_property": ["Our DFT code, r²SCAN single point with density of states (12 atoms, 432 k-points, 2,116-point k-mesh for the density of states, spin-polarised): 37 s on 16 vCPUs (AMD EPYC)."]}}